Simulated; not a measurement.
{"formula": "Zn2PaPuO8", "space_group": "Cmmm", "property": "refractive index and optical absorption", "method": {"name": "r²SCAN by independent particles, moved to HSE06's gap, without excitons, local fields, phonons or spin–orbit coupling", "program": "dft", "known_error": "We have no test on magnets, and in our tests on 54 other crystals with direct gaps over 1.2 eV, it missed the refractive index measured below the gap by 3% on average."}, "notes": ["Spin–orbit coupling, which is left out, splits a partly filled f shell, and may change the gap and this spectrum markedly.", "The onsets share the error of HSE06's gap. We have no test on such magnets, and in our tests on four magnetic dioxides of actinides HSE06 missed the measured gap by 0.3 eV on average.", "Coordinates of k are in the reciprocal axes of the conventional cell.", "The remaining notes are on the crystal's structure and ground state.", "Few compounds of Pa have been made, so a missing competing phase is likelier than usual.", "A partly filled 5f shell has several states in r²SCAN, and a calculation can end in one that is up to 0.1 eV per atom above the lowest, with another gap and another ranking of the magnetic orders.", "r²SCAN puts the filled 5f levels of plutonium too high and the empty ones too low, so the real gap may be much wider than r²SCAN's, as it was by 1.5 to 2 eV in our tests of three dioxides.", "With spin–orbit coupling a gap in r²SCAN is usually too narrow, so it needn't be nearer the real one than the gap without.", "r²SCAN can choose the wrong magnetic order, or give one to a crystal that really has none."], "caution": "The crystal's structure or ground state is in some doubt; see the notes after the results.", "values": {"refractive_index_at_long_wavelengths": 2.33, "electronic_permittivity": 5.43, "refractive_index_at_589_nm": 2.55, "refractive_index_at_589_nm_by_polarisation": {"along a": 2.35, "along b": 2.47, "along c": 2.8}, "birefringence_at_long_wavelengths": 0.308, "birefringence_at_589_nm": 0.443, "abbe_number": null, "onset_of_direct_absorption_at_1_per_μm_eV": 2.34, "onset_above_band_gap_eV": 0.21, "onset_of_direct_absorption_at_10_per_μm_eV": 2.99, "direct_absorption_at_589_nm_per_μm": 0, "efficiency_of_an_ideal_solar_cell_0.5_μm_thick_by_direct_absorption_percent": 14.2}, "structure": {"cell": {"a": 6.393, "b": 6.759, "c": 7.112}, "sites": [["Zn", "4k", 0, 0, 0.2221], ["Pa", "2b", 0.5, 0, 0], ["Pu", "2c", 0.5, 0, 0.5], ["O", "4i", 0, 0.1981, 0], ["O", "4j", 0, 0.231, 0.5], ["O", "8o", 0.2982, 0, 0.264]], "relaxed_in": "r²SCAN", "starting_structure": "a calculated one from the Alexandria database"}, "ground_state": {"method": "r²SCAN", "program": "dft", "energy_above_hull_meV_per_atom": 87, "magnetic_order": "ferromagnetic", "kind_of_order_is_decided_in_this_method": false}, "notes_on_the_results": {"notes": ["Every transition is moved up by 0.99 eV, which makes the least direct gap 2.26 eV, as in HSE06. The band gap in HSE06 is 2.13 eV, and without phonons nothing is absorbed between the two.", "The transition across r²SCAN's least direct gap, at a point near k = (0.5, 0, 0), is forbidden or nearly so: its Kane energy 2|p|²/m is under 0.01 eV. No transition at that point up to 3.0 eV higher has a mean Kane energy of 1 eV.", "Some polarisation reaches 1 per μm at 2.30 eV, and at 2.39 eV all of them do, a spread of 0.09 eV. By axis, it is first reached at 2.39 eV along a, 2.30 eV along b and 2.33 eV along c.", "Up to 9 eV, the mean ε₂, smoothed by 0.1 eV, has peaks of 5.3 at 3.2 eV, 4.0 at 4.2 eV, 3.5 at 6.0 eV and 5.1 at 8.0 eV.", "The mean index rises by 0.2448 from 656 to 486 nm, for an Abbe number of 6.3, which doesn't count, since the crystal absorbs at or near those wavelengths.", "Sunlight (AM1.5G) offers 11.9 mA/cm² above the band gap of 2.13 eV, of which a film 500 nm thick on a mirror, with no reflection at its front, absorbs 8.5 by direct transitions. With only the radiative loss of a perfect absorber with that gap, a film's efficiency would be 14.2%.", "In a magnet one shift for all transitions is crude, and those within an ion's own shell, which colour many such crystals, are missing. With Pa and Pu, spin–orbit coupling could lower the edge by anything from almost nothing to about 1.2 eV, and no value from this spectrum is corrected for that. If p, d or f levels of Pa and Pu form a band edge, spin–orbit coupling mixes them, which can brighten a weak or forbidden transition, though not one that parity forbids, and can shrink the spread between polarisations. r²SCAN misplaces the f levels of Pa and Pu, so the transitions from or to them are unreliable.", "The remaining notes are on the crystal's structure and ground state.", "The ground state's moments on plutonium are the spins alone, without the orbital moments that spin–orbit coupling brings. The real moments on plutonium, and their order, may be quite different, or they may vanish.", "The magnetic order is undecided, since the lowest states are too close to rank with confidence.", "The gap depends on the order: in r²SCAN and on the same k-points, another state, with opposed spins and no net moment, has a gap that is 0.06 eV wider."]}, "run_times": {"this_property": ["HSE06 single point with band energies, 2 runs (12 atoms, 63 k-points, bands at 11 k-points, spin-polarised): 3.3 to 3.7 min each on 16 vCPUs (Intel Xeon).", "PBEsol+U single point, 2 runs (12 atoms, 16 k-points, spin-polarised): 7 s each on 4 vCPUs (AMD EPYC).", "PBEsol+U search for the lowest filling of the orbitals (12 atoms, 16 k-points, spin-polarised, light settings): 26 s on 4 vCPUs (Intel Xeon).", "r²SCAN single point with independent-particle optics, 2 runs (12 atoms, 256 k-points, spin-polarised): 1.9 min (1 k-point for the optics, 40 empty bands) and 15 min (59 empty bands, k·p interpolation between the k-points) on 4 vCPUs (Intel Xeon).", "Together these used 3.0 vCPU-hours."]}}